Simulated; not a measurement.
{"formula": "Mg2ZnSn2", "space_group": "Ibam", "property": "Bader charges", "method": {"name": "r²SCAN, with Bader's analysis of the density", "program": "our DFT code", "known_error": "In our tests on over 100 crystals, our DFT code's and VASP's mean charges of an element differed by 0.01 e in the median, and by about 0.3 e at most, in perchlorates, where our DFT code's match a calculation with all the electrons."}, "notes": ["A Bader charge is not an oxidation state: in a salt it's usually smaller, and in an alloy it also counts how the atoms share the space.", "Our own script averages the atoms' charges, and gives any maximum of the density on a bond between two like atoms of a non-metal or metalloid to those atoms.", "Electrons between the atoms, as in an electride, count as an atom's unless the density has a maximum there.", "The values leave out spin–orbit coupling.", "The remaining notes are on the crystal's structure and ground state.", "r²SCAN puts grey tin, the reference for Sn, about 0.1 eV per atom too far below white tin, the metal (against the real difference in Mehl et al., arXiv:2010.07168). So a metal's formation energy can be about 0.1 eV too high for each Sn atom, as our fit to measured intermetallics also finds, with a wide scatter. That changes its energy above the hull only where elemental Sn is a competing phase."], "structure": {"cell": {"a": 6.843, "b": 11.814, "c": 5.667}, "sites": [["Mg", "8j", 0.1577, 0.4047, 0], ["Zn", "4a", 0, 0, 0.25], ["Sn", "8j", 0.228, 0.1565, 0]], "relaxed_in": "r²SCAN", "starting_structure": "a calculated one from the Alexandria database"}, "values": {"mean_charges_e": {"Mg": 1.48, "Zn": -0.51, "Sn": -1.23}, "mean_basin_volumes_Å3": {"Mg": 7.7, "Zn": 20.6, "Sn": 39.2}}, "ground_state": {"method": "r²SCAN", "program": "our DFT code", "energy_above_hull_meV_per_atom": 135, "magnetic_order": "none"}, "run_times": {"this_property": ["Our DFT code, r²SCAN single point with Bader charges (10 atoms, 432 k-points): 33 s on 4 vCPUs (AMD EPYC)."]}}